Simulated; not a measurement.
{"series": "Guests in place of Si at 0.0 and 4.4 Å in tetragonal MoSi₂(112)", "what_changes": "the guest", "about": "These values are gathered from the members' own records, and the series may have further members that aren't given here. A pair of members is compared in the methods that have both. The methods disagree on it if two put it in opposite orders, each by more than any stated margin, and it's otherwise too close to tell if one is within that margin. Signs are counted likewise. A percentage is null where the mean size is within the margin. Agreement between methods doesn't show that they're right.", "quantities": [{"quantity": "the formation energy at the inner site, in eV", "methods_and_checks": ["Plane-wave PAW DFT in VASP 6.6.1, with its usual datasets at 450 eV. rev-vdW-DF2 made the structures, from the proposals of the learned potential PET-MAD. RPBE, BEEF-vdW and r²SCAN+rVV10 are single points on those, with all lengths scaled to each one's own lattice. The face is an ideal one, in a small cell with no other defect, and energies are electronic unless they say otherwise. The outer site is that element's outermost, and the inner one the deepest that was calculated on the same sublattice, each with its depth under the face's outermost atoms. B, C, N, O, P, S, the halogens, Ga, As, In and Sb are counted from their hydrides less H2, H from H2, Mn from its free atom, and the rest from their solids. Our check against measurements, mostly quoted ones, had only lone atoms in pure metals, with no halogen and only two on a lattice site. It added the interstitials' zero-point energies. For the deepest H's energy against the enthalpy of solution in the bulk, in 14 cases (H), rev-vdW-DF2 was off by a mean 0.11 eV (24% of their mean size), and by 21% in the changes between them, which met our mark. The first figure is 42% in RPBE, 52% in BEEF-vdW and 23% in r²SCAN+rVV10. For the face's state against the deepest, beside the enthalpy of segregation, in 15 cases (C, S, Si and H), rev-vdW-DF2 was off by a mean 0.29 eV (23% of their mean size), and by 56% in the changes between them, which missed our mark. The first figure is 25% in RPBE, 25% in BEEF-vdW and 30% in r²SCAN+rVV10. Those on a lattice site were off by 0.70 eV (50%) and 0.75 eV (79%), against measurements that we had marked beforehand as weak."], "members": [{"member": "H", "note": "At 0.0 Å the guest lies 2.0 Å off the site, at the side of the vacancy, whose own cost these energies include. At 4.4 Å the guest lies 0.9 Å off the site, at the side of the vacancy, whose own cost these energies include. The state at 2.5 Å isn't the lowest that was found. A structure with one of the film's atoms moved by over 1.5 Å lies 0.15 eV lower, in rev-vdW-DF2 on the structures' mesh, and such structures weren't sought for themselves.", "rev-vdW-DF2": 2.37, "RPBE": 2.44, "BEEF-vdW": 2.63, "r²SCAN+rVV10": 2.43}, {"member": "B", "note": "At 0.0 Å the guest lies 1.6 Å off the site, beside or over the vacancy, rather than in it.", "rev-vdW-DF2": 0.7}, {"member": "N", "note": "At 0.0 Å the guest lies 1.4 Å off the site, beside or over the vacancy, rather than in it. At 4.4 Å the guest lies 0.9 Å off the site, beside or over the vacancy, rather than in it. The state at 0.5 Å isn't the lowest that was found. A structure with one of the film's atoms moved by over 1.5 Å lies 1.40 eV lower, in rev-vdW-DF2 on the structures' mesh, and such structures weren't sought for themselves. The state at 2.5 Å isn't the lowest that was found. A structure with one of the film's atoms moved by over 1.5 Å lies 0.66 eV lower, in rev-vdW-DF2 on the structures' mesh, and such structures weren't sought for themselves.", "rev-vdW-DF2": 3.81, "RPBE": 4.34, "BEEF-vdW": 4.11, "r²SCAN+rVV10": 4.17}, {"member": "O", "note": "At 0.0 Å the guest lies 2.0 Å off the site, beside or over the vacancy, rather than in it. At 4.4 Å the guest lies 1.7 Å off the site, beside or over the vacancy, rather than in it. The state at 2.5 Å isn't the lowest that was found. A structure with one of the film's atoms moved by over 1.5 Å lies 2.54 eV lower, in rev-vdW-DF2 on the structures' mesh, and such structures weren't sought for themselves.", "rev-vdW-DF2": 3.4, "RPBE": 3.87, "BEEF-vdW": 3.66, "r²SCAN+rVV10": 3.61}, {"member": "F", "note": "At 0.0 Å the guest lies 2.1 Å off the site, beside or over the vacancy, rather than in it. The state at 0.5 Å isn't the lowest that was found. A structure with one of the film's atoms moved by over 1.5 Å lies 0.60 eV lower, in rev-vdW-DF2 on the structures' mesh, and such structures weren't sought for themselves.", "rev-vdW-DF2": 3.34, "RPBE": 3.76, "BEEF-vdW": 3.55, "r²SCAN+rVV10": 3.47}, {"member": "Mg", "rev-vdW-DF2": 1.38, "RPBE": 1.47, "BEEF-vdW": 1.48}, {"member": "Al"}, {"member": "P", "BEEF-vdW": -0.1, "r²SCAN+rVV10": -0.06}, {"member": "S", "note": "At 0.0 Å the guest lies 0.8 Å off the site, beside or over the vacancy, rather than in it. The state at 0.5 Å isn't the lowest that was found. A structure with one of the film's atoms moved by over 1.5 Å lies 0.25 eV lower, in rev-vdW-DF2 on the structures' mesh, and such structures weren't sought for themselves.", "rev-vdW-DF2": 0.7}, {"member": "Cl", "note": "At 0.0 Å the guest lies 1.5 Å off the site, beside or over the vacancy, rather than in it. The state at 2.5 Å isn't the lowest that was found. A structure with one of the film's atoms moved by over 1.5 Å lies 0.04 eV lower, in rev-vdW-DF2 on the structures' mesh, and such structures weren't sought for themselves.", "rev-vdW-DF2": 3.52, "RPBE": 4.33, "BEEF-vdW": 4.03, "r²SCAN+rVV10": 4.04}, {"member": "Sc", "BEEF-vdW": 0.9}, {"member": "Ti"}, {"member": "Ni", "note": "At 0.0 Å the guest lies 1.0 Å off the site, beside or over the vacancy, rather than in it. The state at 0.5 Å isn't the lowest that was found. A structure with one of the film's atoms moved by over 1.5 Å lies 0.19 eV lower, in rev-vdW-DF2 on the structures' mesh, and such structures weren't sought for themselves.", "rev-vdW-DF2": 1.71, "RPBE": 1.71, "BEEF-vdW": 1.75, "r²SCAN+rVV10": 1.9}, {"member": "Cu", "note": "The state at 0.0 Å isn't the lowest that was found. A structure with the guest over 2.4 Å from the site lies 0.07 eV lower, in rev-vdW-DF2 on the structures' mesh, and such structures weren't sought for themselves.", "rev-vdW-DF2": 1.69, "RPBE": 1.72, "BEEF-vdW": 1.77, "r²SCAN+rVV10": 1.79}, {"member": "Zn", "rev-vdW-DF2": 1.18, "RPBE": 1.25, "BEEF-vdW": 1.27, "r²SCAN+rVV10": 1.18}, {"member": "Ga"}, {"member": "Ge"}, {"member": "As", "BEEF-vdW": 0.01, "r²SCAN+rVV10": 0.04}, {"member": "Br", "note": "At 0.0 Å the guest lies 1.6 Å off the site, beside or over the vacancy, rather than in it. The state at 0.0 Å isn't the lowest that was found. A structure with the guest over 2.4 Å from the site lies 0.07 eV lower, in rev-vdW-DF2 on the structures' mesh, and such structures weren't sought for themselves.", "rev-vdW-DF2": 3.49, "RPBE": 4.31, "BEEF-vdW": 4.02, "r²SCAN+rVV10": 4.05}, {"member": "Zr", "rev-vdW-DF2": 1.22, "RPBE": 1.31, "BEEF-vdW": 1.34, "r²SCAN+rVV10": 1.37}, {"member": "Nb", "rev-vdW-DF2": 1.55, "RPBE": 1.54, "BEEF-vdW": 1.59, "r²SCAN+rVV10": 1.67}, {"member": "Mo", "note": "The state at 0.5 Å isn't the lowest that was found. A structure with one of the film's atoms moved by over 1.5 Å lies 0.14 eV lower, in rev-vdW-DF2 on the structures' mesh, and such structures weren't sought for themselves.", "rev-vdW-DF2": 2.23, "RPBE": 2.18, "BEEF-vdW": 2.24, "r²SCAN+rVV10": 2.46}, {"member": "Ru", "note": "At 0.0 Å the guest lies 1.2 Å off the site, beside or over the vacancy, rather than in it. At 4.4 Å the guest lies 1.1 Å off the site, beside or over the vacancy, rather than in it. The state at 0.5 Å isn't the lowest that was found. A structure with one of the film's atoms moved by over 1.5 Å lies 0.55 eV lower, in rev-vdW-DF2 on the structures' mesh, and such structures weren't sought for themselves.", "rev-vdW-DF2": 2.53, "RPBE": 2.42, "BEEF-vdW": 2.52, "r²SCAN+rVV10": 2.71}, {"member": "Rh", "note": "At 0.0 Å the guest lies 0.8 Å off the site, beside or over the vacancy, rather than in it. The state at 0.5 Å isn't the lowest that was found. A structure with one of the film's atoms moved by over 1.5 Å lies 0.51 eV lower, in rev-vdW-DF2 on the structures' mesh, and such structures weren't sought for themselves.", "rev-vdW-DF2": 2.34, "RPBE": 2.29, "BEEF-vdW": 2.37, "r²SCAN+rVV10": 2.6}, {"member": "Pd", "note": "The state at 0.0 Å isn't the lowest that was found. A structure with the guest over 2.4 Å from the site lies 0.66 eV lower, in rev-vdW-DF2 on the structures' mesh, and such structures weren't sought for themselves.", "rev-vdW-DF2": 2.17, "RPBE": 2.21, "BEEF-vdW": 2.35, "r²SCAN+rVV10": 2.44}, {"member": "Ag", "rev-vdW-DF2": 2.92, "RPBE": 3.06, "BEEF-vdW": 3.21, "r²SCAN+rVV10": 3.21}, {"member": "In", "rev-vdW-DF2": 0.06}, {"member": "Sn", "rev-vdW-DF2": 1.79, "RPBE": 1.96, "BEEF-vdW": 1.99, "r²SCAN+rVV10": 1.89}, {"member": "Sb"}, {"member": "I", "note": "At 0.0 Å the guest lies 1.8 Å off the site, beside or over the vacancy, rather than in it. The state at 2.5 Å isn't the lowest that was found. A structure with one of the film's atoms moved by over 1.5 Å lies 0.17 eV lower, in rev-vdW-DF2 on the structures' mesh, and such structures weren't sought for themselves.", "rev-vdW-DF2": 3.58, "RPBE": 4.38, "BEEF-vdW": 4.04, "r²SCAN+rVV10": 4.14}, {"member": "Hf", "rev-vdW-DF2": 1.07, "RPBE": 1.16, "BEEF-vdW": 1.17, "r²SCAN+rVV10": 1.15}, {"member": "Ta", "rev-vdW-DF2": 1.57, "RPBE": 1.56, "BEEF-vdW": 1.6, "r²SCAN+rVV10": 1.68}, {"member": "W", "note": "The state at 0.5 Å isn't the lowest that was found. A structure with one of the film's atoms moved by over 1.5 Å lies 0.07 eV lower, in rev-vdW-DF2 on the structures' mesh, and such structures weren't sought for themselves.", "rev-vdW-DF2": 2.47, "RPBE": 2.43, "BEEF-vdW": 2.5, "r²SCAN+rVV10": 2.73}, {"member": "Ir", "note": "At 0.0 Å the guest lies 0.8 Å off the site, beside or over the vacancy, rather than in it. The state at 0.0 Å has a whole plane of the film shifted sideways by 0.3 Å, so its energy may depend on the slab's size. The state at 0.5 Å isn't the lowest that was found. A structure with one of the film's atoms moved by over 1.5 Å lies 0.42 eV lower, in rev-vdW-DF2 on the structures' mesh, and such structures weren't sought for themselves.", "rev-vdW-DF2": 2.62, "RPBE": 2.56, "BEEF-vdW": 2.64, "r²SCAN+rVV10": 2.9}, {"member": "Pt", "rev-vdW-DF2": 2.12, "RPBE": 2.11, "BEEF-vdW": 2.26, "r²SCAN+rVV10": 2.36}]}, {"quantity": "the energy at the outer site over that at the inner, in eV", "methods_and_checks": ["Plane-wave PAW DFT in VASP 6.6.1, with its usual datasets at 450 eV. rev-vdW-DF2 made the structures, from the proposals of the learned potential PET-MAD. RPBE, BEEF-vdW and r²SCAN+rVV10 are single points on those, with all lengths scaled to each one's own lattice. The face is an ideal one, in a small cell with no other defect, and energies are electronic unless they say otherwise. The outer site is that element's outermost, and the inner one the deepest that was calculated on the same sublattice, each with its depth under the face's outermost atoms. B, C, N, O, P, S, the halogens, Ga, As, In and Sb are counted from their hydrides less H2, H from H2, Mn from its free atom, and the rest from their solids. Our check against measurements, mostly quoted ones, had only lone atoms in pure metals, with no halogen and only two on a lattice site. It added the interstitials' zero-point energies. For the deepest H's energy against the enthalpy of solution in the bulk, in 14 cases (H), rev-vdW-DF2 was off by a mean 0.11 eV (24% of their mean size), and by 21% in the changes between them, which met our mark. The first figure is 42% in RPBE, 52% in BEEF-vdW and 23% in r²SCAN+rVV10. For the face's state against the deepest, beside the enthalpy of segregation, in 15 cases (C, S, Si and H), rev-vdW-DF2 was off by a mean 0.29 eV (23% of their mean size), and by 56% in the changes between them, which missed our mark. The first figure is 25% in RPBE, 25% in BEEF-vdW and 30% in r²SCAN+rVV10. Those on a lattice site were off by 0.70 eV (50%) and 0.75 eV (79%), against measurements that we had marked beforehand as weak."], "members": [{"member": "H", "note": "At 0.0 Å the guest lies 2.0 Å off the site, at the side of the vacancy, whose own cost these energies include. At 4.4 Å the guest lies 0.9 Å off the site, at the side of the vacancy, whose own cost these energies include. The state at 2.5 Å isn't the lowest that was found. A structure with one of the film's atoms moved by over 1.5 Å lies 0.15 eV lower, in rev-vdW-DF2 on the structures' mesh, and such structures weren't sought for themselves.", "rev-vdW-DF2": -1.84, "RPBE": -1.88, "BEEF-vdW": -2.02, "r²SCAN+rVV10": -1.95}, {"member": "B", "note": "At 0.0 Å the guest lies 1.6 Å off the site, beside or over the vacancy, rather than in it.", "rev-vdW-DF2": -1.16, "RPBE": -1.24, "BEEF-vdW": -1.3, "r²SCAN+rVV10": -1.37}, {"member": "N", "note": "At 0.0 Å the guest lies 1.4 Å off the site, beside or over the vacancy, rather than in it. At 4.4 Å the guest lies 0.9 Å off the site, beside or over the vacancy, rather than in it. The state at 0.5 Å isn't the lowest that was found. A structure with one of the film's atoms moved by over 1.5 Å lies 1.40 eV lower, in rev-vdW-DF2 on the structures' mesh, and such structures weren't sought for themselves. The state at 2.5 Å isn't the lowest that was found. A structure with one of the film's atoms moved by over 1.5 Å lies 0.66 eV lower, in rev-vdW-DF2 on the structures' mesh, and such structures weren't sought for themselves.", "rev-vdW-DF2": -2.07, "RPBE": -2.21, "BEEF-vdW": -2.26, "r²SCAN+rVV10": -2.16}, {"member": "O", "note": "At 0.0 Å the guest lies 2.0 Å off the site, beside or over the vacancy, rather than in it. At 4.4 Å the guest lies 1.7 Å off the site, beside or over the vacancy, rather than in it. The state at 2.5 Å isn't the lowest that was found. A structure with one of the film's atoms moved by over 1.5 Å lies 2.54 eV lower, in rev-vdW-DF2 on the structures' mesh, and such structures weren't sought for themselves.", "rev-vdW-DF2": -3.32, "RPBE": -3.55, "BEEF-vdW": -3.57, "r²SCAN+rVV10": -3.51}, {"member": "F", "note": "At 0.0 Å the guest lies 2.1 Å off the site, beside or over the vacancy, rather than in it. The state at 0.5 Å isn't the lowest that was found. A structure with one of the film's atoms moved by over 1.5 Å lies 0.60 eV lower, in rev-vdW-DF2 on the structures' mesh, and such structures weren't sought for themselves.", "rev-vdW-DF2": -3.47, "RPBE": -3.73, "BEEF-vdW": -3.71, "r²SCAN+rVV10": -3.69}, {"member": "Mg", "rev-vdW-DF2": -1.74, "RPBE": -1.68, "BEEF-vdW": -1.75, "r²SCAN+rVV10": -1.77}, {"member": "Al", "RPBE": -0.42, "BEEF-vdW": -0.44, "r²SCAN+rVV10": -0.42}, {"member": "P", "RPBE": -0.44, "BEEF-vdW": -0.44, "r²SCAN+rVV10": -0.47}, {"member": "S", "note": "At 0.0 Å the guest lies 0.8 Å off the site, beside or over the vacancy, rather than in it. The state at 0.5 Å isn't the lowest that was found. A structure with one of the film's atoms moved by over 1.5 Å lies 0.25 eV lower, in rev-vdW-DF2 on the structures' mesh, and such structures weren't sought for themselves.", "rev-vdW-DF2": -1.46, "RPBE": -1.66, "BEEF-vdW": -1.7, "r²SCAN+rVV10": -1.76}, {"member": "Cl", "note": "At 0.0 Å the guest lies 1.5 Å off the site, beside or over the vacancy, rather than in it. The state at 2.5 Å isn't the lowest that was found. A structure with one of the film's atoms moved by over 1.5 Å lies 0.04 eV lower, in rev-vdW-DF2 on the structures' mesh, and such structures weren't sought for themselves.", "rev-vdW-DF2": -3.8, "RPBE": -4.12, "BEEF-vdW": -4.17, "r²SCAN+rVV10": -4.2}, {"member": "Sc", "rev-vdW-DF2": -1.8, "RPBE": -1.91, "BEEF-vdW": -1.92, "r²SCAN+rVV10": -2.03}, {"member": "Ti", "rev-vdW-DF2": -0.6, "BEEF-vdW": -0.71, "r²SCAN+rVV10": -0.7}, {"member": "Ni", "note": "At 0.0 Å the guest lies 1.0 Å off the site, beside or over the vacancy, rather than in it. The state at 0.5 Å isn't the lowest that was found. A structure with one of the film's atoms moved by over 1.5 Å lies 0.19 eV lower, in rev-vdW-DF2 on the structures' mesh, and such structures weren't sought for themselves.", "rev-vdW-DF2": -0.94, "RPBE": -1.04, "r²SCAN+rVV10": -1.01}, {"member": "Cu", "note": "The state at 0.0 Å isn't the lowest that was found. A structure with the guest over 2.4 Å from the site lies 0.07 eV lower, in rev-vdW-DF2 on the structures' mesh, and such structures weren't sought for themselves.", "rev-vdW-DF2": -0.96, "RPBE": -1.1, "BEEF-vdW": -1.15, "r²SCAN+rVV10": -0.94}, {"member": "Zn", "RPBE": -1.2, "BEEF-vdW": -1.26, "r²SCAN+rVV10": -1.03}, {"member": "Ga", "BEEF-vdW": -1.03, "r²SCAN+rVV10": -0.84}, {"member": "Ge", "rev-vdW-DF2": -0.76, "RPBE": -0.82, "BEEF-vdW": -0.9, "r²SCAN+rVV10": -0.7}, {"member": "As", "rev-vdW-DF2": -1.13, "RPBE": -1.24, "BEEF-vdW": -1.28, "r²SCAN+rVV10": -1.26}, {"member": "Br", "note": "At 0.0 Å the guest lies 1.6 Å off the site, beside or over the vacancy, rather than in it. The state at 0.0 Å isn't the lowest that was found. A structure with the guest over 2.4 Å from the site lies 0.07 eV lower, in rev-vdW-DF2 on the structures' mesh, and such structures weren't sought for themselves.", "rev-vdW-DF2": -4.01, "RPBE": -4.3, "BEEF-vdW": -4.39, "r²SCAN+rVV10": -4.44}, {"member": "Zr", "rev-vdW-DF2": -1.49, "RPBE": -1.59, "BEEF-vdW": -1.64, "r²SCAN+rVV10": -1.77}, {"member": "Nb", "rev-vdW-DF2": -0.36, "RPBE": -0.45, "BEEF-vdW": -0.5}, {"member": "Mo", "note": "The state at 0.5 Å isn't the lowest that was found. A structure with one of the film's atoms moved by over 1.5 Å lies 0.14 eV lower, in rev-vdW-DF2 on the structures' mesh, and such structures weren't sought for themselves.", "rev-vdW-DF2": -0.15, "RPBE": -0.23, "r²SCAN+rVV10": -0.29}, {"member": "Ru", "note": "At 0.0 Å the guest lies 1.2 Å off the site, beside or over the vacancy, rather than in it. At 4.4 Å the guest lies 1.1 Å off the site, beside or over the vacancy, rather than in it. The state at 0.5 Å isn't the lowest that was found. A structure with one of the film's atoms moved by over 1.5 Å lies 0.55 eV lower, in rev-vdW-DF2 on the structures' mesh, and such structures weren't sought for themselves.", "rev-vdW-DF2": -1.07, "RPBE": -1.16, "BEEF-vdW": -1.25, "r²SCAN+rVV10": -1.27}, {"member": "Rh", "note": "At 0.0 Å the guest lies 0.8 Å off the site, beside or over the vacancy, rather than in it. The state at 0.5 Å isn't the lowest that was found. A structure with one of the film's atoms moved by over 1.5 Å lies 0.51 eV lower, in rev-vdW-DF2 on the structures' mesh, and such structures weren't sought for themselves.", "rev-vdW-DF2": -1.59, "RPBE": -1.75, "BEEF-vdW": -1.8, "r²SCAN+rVV10": -1.8}, {"member": "Pd", "note": "The state at 0.0 Å isn't the lowest that was found. A structure with the guest over 2.4 Å from the site lies 0.66 eV lower, in rev-vdW-DF2 on the structures' mesh, and such structures weren't sought for themselves.", "rev-vdW-DF2": -1.81, "RPBE": -2.07, "BEEF-vdW": -2.16, "r²SCAN+rVV10": -1.99}, {"member": "Ag", "rev-vdW-DF2": -2.23, "RPBE": -2.52, "BEEF-vdW": -2.61, "r²SCAN+rVV10": -2.36}, {"member": "In", "rev-vdW-DF2": -2.29, "RPBE": -2.41, "BEEF-vdW": -2.52, "r²SCAN+rVV10": -2.3}, {"member": "Sn", "rev-vdW-DF2": -2.26, "RPBE": -2.35, "BEEF-vdW": -2.47, "r²SCAN+rVV10": -2.28}, {"member": "Sb", "rev-vdW-DF2": -2.47, "RPBE": -2.54, "BEEF-vdW": -2.6, "r²SCAN+rVV10": -2.63}, {"member": "I", "note": "At 0.0 Å the guest lies 1.8 Å off the site, beside or over the vacancy, rather than in it. The state at 2.5 Å isn't the lowest that was found. A structure with one of the film's atoms moved by over 1.5 Å lies 0.17 eV lower, in rev-vdW-DF2 on the structures' mesh, and such structures weren't sought for themselves.", "rev-vdW-DF2": -4.3, "RPBE": -4.5, "BEEF-vdW": -4.57, "r²SCAN+rVV10": -4.71}, {"member": "Hf", "rev-vdW-DF2": -1.1, "RPBE": -1.21, "BEEF-vdW": -1.22, "r²SCAN+rVV10": -1.23}, {"member": "Ta", "rev-vdW-DF2": -0.13, "RPBE": -0.2, "BEEF-vdW": -0.21, "r²SCAN+rVV10": -0.21}, {"member": "W", "note": "The state at 0.5 Å isn't the lowest that was found. A structure with one of the film's atoms moved by over 1.5 Å lies 0.07 eV lower, in rev-vdW-DF2 on the structures' mesh, and such structures weren't sought for themselves.", "rev-vdW-DF2": 0.2, "r²SCAN+rVV10": 0.12}, {"member": "Ir", "note": "At 0.0 Å the guest lies 0.8 Å off the site, beside or over the vacancy, rather than in it. The state at 0.0 Å has a whole plane of the film shifted sideways by 0.3 Å, so its energy may depend on the slab's size. The state at 0.5 Å isn't the lowest that was found. A structure with one of the film's atoms moved by over 1.5 Å lies 0.42 eV lower, in rev-vdW-DF2 on the structures' mesh, and such structures weren't sought for themselves.", "rev-vdW-DF2": -1.41, "RPBE": -1.57, "BEEF-vdW": -1.6, "r²SCAN+rVV10": -1.66}, {"member": "Pt", "rev-vdW-DF2": -1.61, "RPBE": -1.82, "BEEF-vdW": -1.92, "r²SCAN+rVV10": -1.84}]}]}